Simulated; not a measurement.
{"formula": "BaSi2O5", "space_group": "C2/c", "property": "spin–orbit splittings at the band edges", "method": {"name": "r²SCAN with spin–orbit coupling", "program": "dft", "known_error": "In our tests on 11 semiconductors with no atom heavier than tellurium, r²SCAN's split-off energies were typically 5% under the measured ones (in Carrier and Wei, arXiv:cond-mat/0403409), while its gaps are usually too narrow, and its spin splittings have had only one test against measurement (Sakano et al., arXiv:1205.3005)."}, "notes": ["The bands, and so the gap, were made self-consistent with spin–orbit coupling, with no atom moved.", "The crystal has an inversion, which with time reversal keeps every level twofold, so no band's spins are split.", "The remaining notes are on the crystal's structure and ground state.", "The gap in r²SCAN is typically 20 to 30% too narrow, by our tests."], "structure": {"cell": {"a": 23.229, "b": 4.658, "c": 13.657, "beta": 97.53}, "sites": [["Ba", "4a", 0, 0, 0], ["Ba", "8f", 0.1638, 0.4522, 0.4363], ["Si", "8f", 0.0664, 0.1068, 0.7711], ["Si", "8f", 0.1022, 0.4118, 0.1505], ["Si", "8f", 0.2371, 0.3756, 0.1795], ["O", "4e", 0, 0.7699, 0.25], ["O", "8f", 0.0704, 0.4665, 0.5499], ["O", "8f", 0.0694, 0.1216, 0.1807], ["O", "8f", 0.0864, 0.0065, 0.379], ["O", "8f", 0.1077, 0.3791, 0.7477], ["O", "8f", 0.1687, 0.3228, 0.1354], ["O", "8f", 0.2296, 0.0076, 0.906], ["O", "8f", 0.237, 0.436, 0.7808]], "relaxed_in": "r²SCAN", "starting_structure": "a measured one from the Crystallography Open Database"}, "values": {"r²SCAN_gap_without_the_coupling_eV": 5.47, "r²SCAN_gap_with_the_coupling_eV": 5.47, "valence_top_at": "Γ", "conduction_bottom_at": "Γ", "valence_spin_splitting_meV": 0, "valence_spin_splitting_coefficient_α_eV_Å": 0, "conduction_spin_splitting_meV": 0, "conduction_spin_splitting_coefficient_α_eV_Å": 0}, "ground_state": {"method": "r²SCAN", "program": "dft", "energy_above_hull_meV_per_atom": 0, "magnetic_order": "none"}, "notes_on_the_results": {"notes": ["Without the coupling, neither edge is a threefold level that lies clear of the other bands, so no split-off energy is given."]}, "run_times": {"this_property": ["r²SCAN+SOC single point with band energies (48 atoms, 15 k-points, with a search for the band edges over many further k-points): 35 min on 16 vCPUs (AMD EPYC)."]}}